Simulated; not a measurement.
{"material": "amorphous SiO₂/largely crystalline HfO₂ with an oxide layer of 75% Mo and 25% Dy", "family": "dipole layers between amorphous silica and largely crystalline hafnia", "design": {"dopant": "Mo", "codopant": "Dy", "share": 25}, "added_cations_1e14_per_cm2": {"Dy": 1.81, "Mo": 5.44}, "method": "Learned potentials made this structure. NEP89 quenched the two films, and PET-MAD relaxed them, and then, with every mass set to 25 u, melted the middle of the stack at 5000 K, held it at 3200 K for 4.5 ps, cooled it to 1400 K in 9 ps and then to 100 K, and relaxed it. r²SCAN in our DFT code at 500 eV (PAW, Γ point, dipole correction) then relaxed it for up to 12 steps, towards 0.12 eV/Å. Atoms tagged 0 stayed where the potentials put them, and those tagged 2 moved as one body. The undoped stacks' and crystalline oxides' values were calculated beforehand in our DFT code, with the same PAW files. A threshold shift is the vacuum step of a blank, which is the same stack with a layer of HfO₂, less this stack's. The learned potential is poor for open 4f shells, so it melted Y in place of Dy, and only the DFT relaxation tells the two apart. There Dy is trivalent, with its 4f electrons held in the core, so their levels are left out of the gap.", "check_against_measurements": "This method missed its check: for six elements, differences between mean shifts were 0.32 V off, where 0.25 was allowed and predicting no change gives 0.44. That supports a large change's direction, and not its size. The other quantities are unchecked. Measured with Dy alone, in other stacks: about −0.25 V from a 1 nm cap, of which an unknown share reached the interface (Van Elshocht et al., Journal of Vacuum Science and Technology B 27, 209, 2009). No measured shift was compared for Mo.", "limits": "There is no silicon channel, gate metal or fixed charge, and the layer was put at the interface by hand. The potentials have no explicit long-range electrostatics. PET-MAD's energies favour large dipoles more than r²SCAN's do, so it probably exaggerates differences between layers. The slab's free faces can set its gap. The melt's height is fixed by an assumed volume for each oxide, which the added thickness mostly repeats.", "note": "This is one small glass. Its step scatters from glass to glass by 0.6 to 1.2 V, depending on the layer, so only the mean of many is a prediction. A state's shares are as our DFT code divides it among the atoms, and another division would give other shares.", "caution": "Some of these results are doubtful; see the notes after them.", "zero_of_the_shifts": "The blank only adds HfO₂ to HfO₂, which should shift nothing, yet its vacuum step lies 0.26 ± 0.05 V from that of the stack with no layer, for an unknown cause. So the zero of these shifts is unsure by about that much, and those from the blank were mostly more negative than the measured ones. This layer's mean shift is negative from the blank and positive from the stack with no layer, so the calculation doesn't show which way it moves a threshold.", "threshold_shift_of_all_cells_V": {"mean": -0.153, "standard_error": 0.077, "cells": 123, "mean_from_the_stack_with_no_layer": 0.105}, "r2SCAN": {"vacuum_step_hafnia_less_silica_eV": -1.8, "slab_gap_eV": 2.394, "highest_filled_state_shares": {"O": 0.95, "Si": 0.03, "Hf": 0.0, "Mo": 0.01, "Dy": 0.01}, "lowest_empty_state_shares": {"O": 0.4, "Si": 0.0, "Hf": 0.04, "Mo": 0.56, "Dy": 0.0}, "threshold_shift_V": 0.14, "largest_force_left_eV_per_angstrom": 0.049, "dopants": {"Dy": {"effective_coordination_number": 5.57, "oxygen_bond_angstrom": 2.251, "share_of_its_oxygens_on_Si": 0.45, "share_of_its_oxygens_on_Hf": 0.18}, "Mo": {"effective_coordination_number": 4.22, "oxygen_bond_angstrom": 1.802, "share_of_its_oxygens_on_Si": 0.07, "share_of_its_oxygens_on_Hf": 0.67}}, "Si_O_Si_bridges": 45, "oxygens_on_one_Si": 6, "O_O_bonds": 0}, "structure_from_the_learned_potentials": {"cell_angstrom": [10.5, 10.5, 30.0], "elements": "O O O O O O Si O O O O Si O Si O O O O O O Si Si O O O Si O O Si Si O O Si O O O Si Si O O O Si O Si O Si O O O O O Si Si Si O O Si Si O Si O Si O Si O O O Si O O O Si O Hf Hf O O Hf O Hf Hf O O Hf O O Hf O O O O O Hf Hf Hf O O O O O O Hf O Hf O O O Hf O Hf O Hf Hf Hf O O Hf O O O O O O Hf O O O O O O O O Hf O O O Hf Hf O O Hf Hf O O O O Mo O O O O O O O Mo Mo Mo O O Dy O O O O Dy Mo O O Mo O O O O", "tags": "01110010100100101010101110010100001011001011010001100111001001001101110112221122112222222111111122212222122211122111112121111222112112212122211111111111111111111111111111111", "positions_angstrom": [[5.513, 0.102, 5.328], [9.516, 0.623, 9.522], [0.062, 0.395, 11.878], [6.364, 6.966, 9.974], [1.048, 9.253, 6.091], [4.401, 6.578, 8.216], [4.312, 3.373, 9.445], [0.268, 1.223, 5.286], [5.155, 0.351, 12.121], [9.171, 1.807, 7.273], [7.974, 6.078, 5.158], [3.735, 0.908, 11.34], [6.774, 4.021, 6.137], [9.333, 6.546, 7.9], [7.95, 0.353, 11.76], [2.059, 8.61, 8.405], [9.27, 8.798, 10.814], [5.366, 3.629, 8.218], [9.316, 6.578, 9.492], [2.837, 3.448, 8.778], [5.204, 7.627, 9.093], [8.251, 4.642, 5.937], [4.608, 4.496, 10.599], [8.025, 6.681, 11.871], [4.186, 4.176, 13.305], [6.03, 10.327, 8.342], [4.247, 4.987, 6.174], [6.344, 0.034, 9.872], [10.263, 1.562, 8.425], [2.659, 8.826, 9.915], [8.074, 7.434, 7.345], [4.642, 2.486, 5.919], [9.298, 1.867, 5.652], [9.106, 3.44, 5.215], [2.725, 10.182, 18.686], [2.879, 0.58, 5.827], [6.507, 10.224, 11.441], [1.439, 6.299, 11.223], [4.71, 0.629, 7.801], [7.489, 8.835, 5.232], [3.048, 1.307, 12.742], [4.408, 0.924, 6.211], [1.839, 7.821, 10.856], [2.798, 4.937, 13.751], [7.22, 0.104, 7.288], [5.171, 4.659, 12.102], [5.75, 8.758, 8.104], [9.016, 5.047, 7.326], [2.831, 7.26, 6.27], [1.672, 3.083, 11.176], [2.804, 10.349, 10.503], [1.318, 0.357, 6.207], [1.547, 7.996, 6.997], [1.511, 3.707, 9.729], [2.322, 5.679, 12.412], [1.424, 5.343, 9.906], [7.268, 7.373, 5.912], [4.265, 6.544, 6.594], [6.402, 8.707, 11.974], [5.257, 3.793, 6.606], [1.049, 0.831, 7.744], [6.531, 7.155, 11.575], [5.643, 7.14, 5.952], [7.098, 10.354, 5.676], [4.361, 1.984, 10.305], [4.191, 8.336, 10.107], [0.276, 7.023, 7.28], [9.372, 10.42, 10.991], [5.476, 6.233, 12.362], [0.238, 3.01, 8.995], [8.124, 0.929, 5.014], [9.282, 7.19, 10.987], [1.985, 9.853, 21.163], [0.407, 1.851, 24.555], [0.407, 7.106, 24.553], [5.66, 3.004, 24.976], [8.535, 7.464, 17.511], [0.545, 0.962, 20.824], [9.161, 8.256, 24.978], [9.158, 9.691, 23.449], [6.562, 1.021, 17.649], [7.486, 9.805, 19.196], [2.152, 8.253, 24.979], [7.407, 7.107, 24.558], [7.407, 0.602, 22.968], [3.906, 0.602, 22.966], [2.157, 4.44, 23.456], [5.658, 8.255, 24.986], [9.158, 5.813, 24.927], [6.556, 3.798, 12.248], [1.442, 7.061, 20.88], [5.132, 0.076, 18.831], [2.065, 6.276, 16.73], [1.957, 8.356, 19.556], [7.338, 0.747, 20.862], [4.932, 5.571, 16.754], [7.411, 3.328, 23.162], [3.907, 5.853, 22.971], [0.41, 5.844, 22.974], [0.278, 8.302, 18.514], [0.409, 3.319, 23.164], [3.907, 7.104, 24.558], [5.654, 0.564, 24.923], [2.156, 9.689, 23.448], [10.489, 2.743, 20.086], [0.407, 8.568, 23.155], [2.16, 5.811, 24.928], [5.659, 4.444, 23.452], [3.047, 7.637, 17.899], [3.864, 0.272, 20.544], [10.089, 9.739, 16.029], [5.657, 9.692, 23.454], [9.161, 4.442, 23.455], [9.332, 9.476, 17.853], [5.218, 1.832, 20.824], [10.295, 0.42, 18.998], [9.503, 2.341, 18.41], [5.835, 9.89, 21.267], [2.155, 3.001, 24.984], [6.752, 7.341, 20.544], [3.908, 3.327, 23.167], [9.19, 2.783, 13.406], [9.007, 4.342, 17.827], [3.938, 3.408, 20.897], [3.153, 9.871, 15.52], [9.156, 0.561, 24.922], [3.908, 8.575, 23.169], [0.407, 0.594, 22.97], [2.582, 1.824, 20.658], [9.127, 4.52, 21.42], [7.406, 5.854, 22.974], [5.57, 10.448, 16.292], [3.985, 9.452, 17.322], [9.158, 3.003, 24.981], [5.655, 5.813, 24.926], [5.713, 4.487, 21.33], [7.408, 1.858, 24.551], [0.509, 5.372, 20.717], [7.406, 8.575, 23.167], [2.156, 0.559, 24.92], [3.906, 1.854, 24.552], [7.47, 5.442, 20.841], [7.646, 2.05, 19.376], [5.646, 8.132, 17.976], [2.19, 4.39, 21.333], [6.715, 5.147, 18.899], [1.189, 9.602, 15.124], [1.804, 3.683, 14.27], [5.99, 2.878, 17.137], [0.591, 2.343, 17.116], [6.54, 1.792, 14.326], [0.065, 6.04, 16.378], [0.98, 9.157, 13.529], [9.216, 6.254, 19.781], [1.915, 2.695, 15.971], [9.604, 6.051, 17.909], [7.511, 3.17, 13.744], [2.915, 5.959, 14.955], [0.908, 5.633, 18.66], [4.519, 0.82, 14.433], [1.511, 8.017, 15.848], [7.478, 4.352, 14.949], [4.066, 4.093, 18.992], [8.462, 0.887, 17.197], [0.853, 2.045, 12.812], [5.921, 8.598, 19.643], [1.282, 1.142, 14.903], [4.172, 8.506, 20.149], [5.446, 4.436, 17.893], [2.353, 4.221, 16.779], [3.49, 1.949, 16.157], [10.461, 6.491, 11.819], [9.167, 0.072, 21.32]]}, "structure_after_r2SCAN": {"cell_angstrom": [10.5, 10.5, 30.0], "elements": "O O O O O O Si O O O O Si O Si O O O O O O Si Si O O O Si O O Si Si O O Si O O O Si Si O O O Si O Si O Si O O O O O Si Si Si O O Si Si O Si O Si O Si O O O Si O O O Si O Hf Hf O O Hf O Hf Hf O O Hf O O Hf O O O O O Hf Hf Hf O O O O O O Hf O Hf O O O Hf O Hf O Hf Hf Hf O O Hf O O O O O O Hf O O O O O O O O Hf O O O Hf Hf O O Hf Hf O O O O Mo O O O O O O O Mo Mo Mo O O Dy O O O O Dy Mo O O Mo O O O O", "tags": "01110010100100101010101110010100001011001011010001100111001001001101110112221122112222222111111122212222122211122111112121111222112112212122211111111111111111111111111111111", "positions_angstrom": [[5.513, 0.102, 5.328], [9.536, 0.619, 9.528], [0.093, 0.433, 11.895], [6.385, 6.964, 9.954], [1.048, 9.253, 6.091], [4.401, 6.578, 8.216], [4.314, 3.384, 9.441], [0.268, 1.223, 5.286], [5.208, 0.39, 12.119], [9.171, 1.807, 7.273], [7.974, 6.078, 5.158], [3.772, 0.922, 11.336], [6.774, 4.021, 6.137], [9.333, 6.546, 7.9], [7.985, 0.361, 11.762], [2.059, 8.61, 8.405], [9.326, 8.811, 10.836], [5.366, 3.629, 8.218], [9.336, 6.592, 9.495], [2.837, 3.448, 8.778], [5.212, 7.622, 9.088], [8.251, 4.642, 5.937], [4.609, 4.514, 10.592], [8.051, 6.703, 11.863], [4.254, 4.211, 13.304], [6.03, 10.327, 8.342], [4.247, 4.987, 6.174], [6.366, 0.051, 9.864], [10.263, 1.562, 8.425], [2.676, 8.828, 9.911], [8.074, 7.434, 7.345], [4.642, 2.486, 5.919], [9.298, 1.867, 5.652], [9.106, 3.44, 5.215], [2.943, 10.334, 18.691], [2.879, 0.58, 5.827], [6.544, 10.243, 11.426], [1.459, 6.31, 11.222], [4.71, 0.629, 7.801], [7.489, 8.835, 5.232], [3.102, 1.328, 12.744], [4.408, 0.924, 6.211], [1.844, 7.834, 10.854], [2.878, 5.002, 13.747], [7.22, 0.104, 7.288], [5.214, 4.69, 12.074], [5.75, 8.758, 8.104], [9.016, 5.047, 7.326], [2.831, 7.26, 6.27], [1.706, 3.086, 11.176], [2.853, 10.351, 10.498], [1.318, 0.357, 6.207], [1.547, 7.996, 6.997], [1.516, 3.706, 9.73], [2.369, 5.702, 12.399], [1.424, 5.34, 9.918], [7.268, 7.373, 5.912], [4.265, 6.544, 6.594], [6.42, 8.725, 11.938], [5.257, 3.793, 6.606], [1.049, 0.831, 7.744], [6.56, 7.174, 11.55], [5.643, 7.14, 5.952], [7.098, 10.354, 5.676], [4.391, 2.0, 10.304], [4.199, 8.315, 10.112], [0.276, 7.023, 7.28], [9.412, 10.436, 11.006], [5.504, 6.262, 12.348], [0.24, 3.007, 9.004], [8.124, 0.929, 5.014], [9.318, 7.204, 10.99], [2.191, 10.01, 21.168], [0.605, 2.016, 24.562], [0.606, 7.271, 24.561], [5.858, 3.169, 24.984], [8.738, 7.598, 17.516], [0.743, 1.12, 20.823], [9.36, 8.421, 24.985], [9.357, 9.856, 23.457], [6.751, 1.164, 17.631], [7.694, 9.95, 19.211], [2.351, 8.418, 24.987], [7.605, 7.272, 24.566], [7.605, 0.767, 22.976], [4.105, 0.767, 22.974], [2.356, 4.605, 23.464], [5.856, 8.42, 24.993], [9.356, 5.978, 24.934], [6.612, 3.843, 12.204], [1.667, 7.197, 20.886], [5.355, 0.219, 18.846], [2.262, 6.389, 16.752], [2.183, 8.499, 19.574], [7.543, 0.894, 20.868], [5.083, 5.705, 16.738], [7.609, 3.493, 23.169], [4.106, 6.018, 22.979], [0.609, 6.01, 22.981], [0.508, 8.499, 18.545], [0.607, 3.484, 23.172], [4.105, 7.269, 24.565], [5.853, 0.729, 24.931], [2.355, 9.854, 23.456], [10.684, 2.9, 20.093], [0.606, 8.734, 23.162], [2.359, 5.976, 24.935], [5.857, 4.609, 23.46], [3.25, 7.773, 17.913], [4.074, 0.428, 20.552], [10.285, 9.837, 16.047], [5.855, 9.857, 23.461], [9.36, 4.607, 23.463], [9.534, 9.602, 17.871], [5.42, 1.989, 20.838], [10.472, 0.574, 19.024], [9.692, 2.471, 18.424], [6.05, 10.042, 21.283], [2.354, 3.166, 24.992], [6.997, 7.514, 20.545], [4.106, 3.492, 23.175], [9.28, 2.869, 13.341], [9.168, 4.458, 17.808], [4.134, 3.558, 20.907], [3.331, 9.988, 15.535], [9.355, 0.726, 24.929], [4.107, 8.74, 23.176], [0.605, 0.76, 22.977], [2.79, 1.979, 20.641], [9.308, 4.688, 21.422], [7.605, 6.019, 22.981], [5.738, 10.596, 16.293], [4.191, 9.595, 17.333], [9.356, 3.168, 24.989], [5.854, 5.978, 24.934], [5.91, 4.652, 21.335], [7.606, 2.023, 24.558], [0.716, 5.522, 20.72], [7.605, 8.74, 23.174], [2.354, 0.724, 24.928], [4.105, 2.019, 24.56], [7.65, 5.607, 20.841], [7.834, 2.192, 19.377], [5.85, 8.283, 17.982], [2.386, 4.535, 21.342], [6.9, 5.32, 18.89], [1.381, 9.705, 15.138], [1.893, 3.754, 14.286], [6.183, 3.028, 17.152], [0.775, 2.443, 17.138], [6.656, 1.894, 14.332], [0.263, 6.167, 16.395], [1.158, 9.277, 13.54], [9.452, 6.407, 19.771], [2.085, 2.795, 15.981], [9.776, 6.16, 17.906], [7.605, 3.26, 13.689], [3.022, 6.05, 14.929], [1.106, 5.772, 18.653], [4.647, 0.929, 14.412], [1.721, 8.128, 15.86], [7.586, 4.462, 14.876], [4.271, 4.25, 18.998], [8.65, 1.012, 17.202], [0.916, 2.072, 12.838], [6.139, 8.759, 19.641], [1.444, 1.237, 14.92], [4.395, 8.662, 20.168], [5.634, 4.592, 17.885], [2.537, 4.331, 16.758], [3.663, 2.05, 16.156], [10.485, 6.494, 11.836], [9.367, 0.209, 21.339]]}, "notes_on_the_results": {"known_limit": "Where our DFT code holds a lanthanide's 4f shell in the core, it uses pslibrary's PAW files with an added f projector. That projector was set by agreement with VASP, so a repeat in VASP isn't wholly independent. "}, "run_times": ["melt and quench of 2 cells with the learned potential PET-MAD, 64 runs (173 atoms): 3,286 to 8,444 s each on 4 vCPUs (AMD EPYC, Intel Xeon).", "r²SCAN relaxation in our DFT code, 126 runs (173 atoms): 131 to 970 s each on 16 vCPUs (AMD EPYC, Intel Xeon).", "HSE06 single point in our DFT code, 4 runs (173 atoms): 811 to 1,374 s each on 16 vCPUs (AMD EPYC, Intel Xeon)."]}